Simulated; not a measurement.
{"material": "PtSn on AlP(110)", "family": "metallic compounds on III–V and II–VI semiconductors", "design": {"semiconductor": "AlP", "face": "(110)", "contact": "PtSn"}, "name": "PtSn on AlP(110)", "semiconductor": "AlP", "semiconductor_face": "(110)", "contact": "PtSn", "contact_structure": "relaxed from COD 1539840", "contact_space_group": "P6_3/mmc", "spin": "none, so any magnetic order is left out", "terminating_element": null, "segregated_element": null, "method": "Periodic cells of alternating semiconductor and contact, each with two interfaces and its own orientation of the contact, which takes the strain. The learned potential PET-MAD chose each cell's endings and arrangement. Our DFT code then relaxed all but the semiconductor's middle in r²SCAN (PAW, 480 eV). A barrier joins r²SCAN's Fermi level to the bulk's HSE06 band edges through the electrostatic potential in that middle, with spin–orbit coupling in the valence edge. It and the interface energy are means of the cell's two interfaces. The interface energy is against the bulk semiconductor and the strained contact, whose strain energy is the learned potential's, at the chemical potentials given, which are in the middle of any range that is left free, and against the pure element for any added atoms. That with no reservoir has each cell at the potentials that favour it least, of those that the two crystals allow. A relaxation has settled once its forces are under 0.12 eV/Å and the next step promises under 0.03 eV, or once they are under 0.35 eV/Å and two steps have gained under 0.03 eV.", "check_against_measurements": {"summary": "This method failed its comparison with measurements on such contacts. Against 47 published barriers of cleanly laid contacts on III–V crystals, nearly all pure metals and two on an antimony-covered face, it was 0.30 eV off (root mean square), and 0.19 eV too low on average. The difference between two contacts on one crystal was 0.22 eV off, which is worse than the 0.17 eV of predicting none, though the difference between two semiconductors under one metal did beat that. These compounds, the ordered alloys and interface energies are unchecked. So these values are this method's, and aren't known to be a real contact's.", "properties": {}}, "notes": ["every interface is clean and at 0 K; the search lets the outer 3 to 4 Å of each crystal mix, which for a reactive metal can take up most or all of the contact, as that may be only 11 Å thick", "the search is short and can miss the lowest arrangement, and the barriers have no image lowering or band bending", "the k-mesh is shifted to leave out the zone's centre, so states at a band's very edge aren't sampled; a negative barrier means that the Fermi level lies in the band, and its size is rough", "VASP supplied the band edges' small steps from the k-mesh to the true extrema, and the spin–orbit shift"], "electron_barrier_eV": 0.89, "hole_barrier_eV": 1.37, "hse06_band_gap_eV": 2.26, "interface_energy_J_per_m2": 0.64, "interface_energy_with_no_reservoir_J_per_m2": 1.29, "values_are": "means over the cells", "cells_without_a_result": 0, "barrier_standard_error_eV": 0.1, "barrier_standard_error_is": "from the 0.14 eV by which such a contact's cells usually scatter", "chemical_potentials_against_the_elements_eV": {"Al": -0.75, "P": -0.75, "Pt": -0.67, "Sn": -0.67}, "cells": [{"contact_face": "(10-10)", "contact_strains_percent": [-0.1, -6.5], "area_angstrom2": 42.3, "formula": "Al26P26Pt16Sn12", "electron_barrier_eV": 0.8, "hole_barrier_eV": 1.46, "interface_energy_J_per_m2": 0.51, "k_mesh": [4, 4, 1], "largest_force_eV_per_angstrom": 0.07, "relaxation_settled": true, "thickest_mixed_layer_angstrom": 0.0, "contact_atoms": 28, "contact_atoms_over_3.6_angstrom_from_the_semiconductors": 16, "structure_from_the_learned_potential": {"lattice_angstrom": [[3.869, 5.472, 0.0], [-3.869, 5.472, 0.0], [-1.959, 2.721, 37.901]], "species": ["Sn", "Sn", "Sn", "Sn", "Pt", "Pt", "Pt", "Pt", "Al", "Al", "P", "P", "P", "P", "Al", "Al", "Al", "Al", "P", "P", "Al", "P", "Al", "P", "Al", "P", "Al", "P", "Al", "P", "Al", "P", "Al", "P", "Al", "P", "Al", "P", "Al", "P", "Al", "P", "Al", "P", "Al", "P", "Al", "P", "P", "P", "Al", "Al", "Al", "Al", "P", "P", "P", "P", "Al", "Al", "Pt", "Pt", "Pt", "Pt", "Sn", "Sn", "Sn", "Sn", "Pt", "Pt", "Pt", "Pt", "Sn", "Sn", "Sn", "Sn", "Pt", "Pt", "Pt", "Pt"], "cartesian_positions_angstrom": [[0.007, 7.19, -15.682], [0.015, 1.721, -15.681], [-1.926, 4.424, -14.774], [1.945, 4.449, -14.632], [-0.077, 5.826, -13.281], [0.092, 0.353, -13.281], [-0.044, 3.036, -13.228], [0.054, 8.51, -13.228], [1.942, 7.101, -12.212], [-1.926, 7.275, -12.155], [0.807, 9.898, -11.522], [-0.789, 4.425, -11.523], [1.942, 6.745, -9.802], [-1.928, 7.013, -9.709], [0.091, 11.007, -9.545], [-0.077, 5.534, -9.545], [1.94, 8.158, -7.816], [-1.93, 8.305, -7.748], [0.051, 9.576, -7.692], [-0.04, 4.104, -7.693], [-3.848, 5.488, -5.778], [-1.932, 6.878, -5.832], [-0.017, 5.487, -5.778], [1.938, 6.827, -5.836], [1.935, 2.736, -3.869], [0.0, 9.576, -3.869], [1.935, 8.208, -3.869], [0.0, 4.104, -3.869], [-3.869, 5.472, -1.935], [-1.935, 6.84, -1.935], [0.0, 5.472, -1.935], [1.935, 6.84, -1.935], [1.935, 2.736, 0.0], [0.0, 9.576, 0.0], [-1.935, 2.736, 0.0], [0.0, 4.104, 0.0], [-3.869, 5.472, 1.935], [-1.935, 6.84, 1.935], [0.0, 5.472, 1.935], [1.935, 6.84, 1.935], [-1.935, 8.208, 3.869], [0.0, 9.576, 3.869], [-1.935, 2.736, 3.869], [0.0, 4.104, 3.869], [-3.892, 5.484, 5.78], [-1.938, 6.825, 5.835], [0.016, 5.484, 5.781], [1.932, 6.874, 5.83], [0.04, 4.097, 7.692], [-0.051, 9.57, 7.692], [1.928, 8.297, 7.747], [-1.94, 8.152, 7.816], [0.076, 5.525, 9.546], [-0.092, 10.998, 9.545], [1.927, 7.004, 9.706], [-1.941, 6.737, 9.798], [-0.802, 9.894, 11.525], [0.79, 4.422, 11.525], [1.929, 7.27, 12.152], [-1.941, 7.099, 12.211], [0.038, 3.032, 13.227], [-0.057, 8.504, 13.23], [0.074, 5.822, 13.277], [-0.091, 0.349, 13.28], [-1.94, 4.439, 14.636], [1.927, 4.414, 14.773], [-0.005, 7.181, 15.684], [-0.014, 1.708, 15.685], [-1.945, 5.802, 17.054], [1.922, 5.813, 17.098], [-1.946, 3.07, 17.061], [1.922, 3.055, 17.105], [-0.018, 4.446, 18.432], [-0.002, 9.898, 18.429], [-1.94, 7.162, 19.473], [1.913, 7.181, 19.471], [-0.016, 0.317, 20.794], [-0.014, 5.804, 20.84], [-0.015, 8.536, 20.848], [-0.017, 3.076, 20.802]]}, "structure_relaxed_in_r2scan": {"lattice_angstrom": [[3.869, 5.472, 0.0], [-3.869, 5.472, 0.0], [-1.951, 2.724, 37.943]], "species": ["Sn", "Sn", "Sn", "Sn", "Pt", "Pt", "Pt", "Pt", "Al", "Al", "P", "P", "P", "P", "Al", "Al", "Al", "Al", "P", "P", "Al", "P", "Al", "P", "Al", "P", "Al", "P", "Al", "P", "Al", "P", "Al", "P", "Al", "P", "Al", "P", "Al", "P", "Al", "P", "Al", "P", "Al", "P", "Al", "P", "P", "P", "Al", "Al", "Al", "Al", "P", "P", "P", "P", "Al", "Al", "Pt", "Pt", "Pt", "Pt", "Sn", "Sn", "Sn", "Sn", "Pt", "Pt", "Pt", "Pt", "Sn", "Sn", "Sn", "Sn", "Pt", "Pt", "Pt", "Pt"], "cartesian_positions_angstrom": [[-0.003, 7.214, -15.707], [0.007, 1.742, -15.687], [-1.93, 4.404, -14.816], [1.941, 4.438, -14.612], [-0.093, 5.839, -13.282], [0.113, 0.373, -13.27], [-0.059, 3.038, -13.202], [0.063, 8.52, -13.214], [1.932, 7.065, -12.229], [-1.921, 7.338, -12.155], [0.826, 9.903, -11.519], [-0.814, 4.445, -11.525], [1.941, 6.718, -9.806], [-1.925, 7.016, -9.708], [0.1, 10.998, -9.545], [-0.084, 5.521, -9.54], [1.939, 8.141, -7.827], [-1.928, 8.296, -7.75], [0.054, 9.566, -7.693], [-0.042, 4.091, -7.69], [-3.846, 5.482, -5.786], [-1.931, 6.877, -5.828], [-0.017, 5.482, -5.786], [1.937, 6.827, -5.834], [1.935, 2.736, -3.869], [0.0, 9.576, -3.869], [1.935, 8.208, -3.869], [0.0, 4.104, -3.869], [-3.869, 5.472, -1.935], [-1.935, 6.84, -1.935], [0.0, 5.472, -1.935], [1.935, 6.84, -1.935], [1.935, 2.736, 0.0], [0.0, 9.576, 0.0], [-1.935, 2.736, 0.0], [0.0, 4.104, 0.0], [-3.869, 5.472, 1.935], [-1.935, 6.84, 1.935], [0.0, 5.472, 1.935], [1.935, 6.84, 1.935], [-1.935, 8.208, 3.869], [0.0, 9.576, 3.869], [-1.935, 2.736, 3.869], [0.0, 4.104, 3.869], [-3.89, 5.482, 5.785], [-1.936, 6.827, 5.834], [0.018, 5.482, 5.785], [1.934, 6.875, 5.826], [0.046, 4.093, 7.69], [-0.05, 9.561, 7.688], [1.934, 8.294, 7.748], [-1.938, 8.14, 7.826], [0.088, 5.523, 9.543], [-0.095, 10.99, 9.538], [1.933, 7.012, 9.705], [-1.94, 6.715, 9.802], [-0.827, 9.91, 11.52], [0.813, 4.425, 11.514], [1.936, 7.332, 12.15], [-1.95, 7.059, 12.225], [0.05, 3.042, 13.209], [-0.072, 8.504, 13.197], [0.101, 5.84, 13.264], [-0.106, 0.361, 13.276], [-1.942, 4.43, 14.605], [1.926, 4.396, 14.807], [-0.007, 7.205, 15.679], [-0.018, 1.733, 15.7], [-1.932, 5.801, 17.013], [1.903, 5.825, 17.098], [-1.962, 3.087, 17.056], [1.938, 3.055, 17.138], [-0.021, 4.435, 18.444], [-0.004, 9.918, 18.44], [-1.94, 7.181, 19.492], [1.912, 7.17, 19.489], [0.003, 0.318, 20.794], [-0.028, 5.821, 20.877], [0.001, 8.536, 20.92], [-0.032, 3.087, 20.834]]}}, {"contact_face": "(10-10)", "contact_strains_percent": [-0.1, -6.5], "area_angstrom2": 63.5, "formula": "Al43P40Pt24Sn18", "electron_barrier_eV": 0.97, "hole_barrier_eV": 1.28, "interface_energy_J_per_m2": 0.77, "rough_electron_barriers_at_the_semiconductors_upper_and_lower_faces_from_the_field_in_its_middle_eV": [0.84, 1.1], "k_mesh": [4, 4, 1], "largest_force_eV_per_angstrom": 0.105, "relaxation_settled": true, "thickest_mixed_layer_angstrom": 0.0, "contact_atoms": 42, "contact_atoms_over_3.6_angstrom_from_the_semiconductors": 23, "structure_from_the_learned_potential": {"lattice_angstrom": [[3.869, 5.472, 0.0], [-7.738, 5.472, 0.0], [1.639, -2.957, 39.346]], "species": ["Sn", "Sn", "Sn", "Sn", "Sn", "Sn", "Pt", "Pt", "Pt", "Pt", "Pt", "Pt", "Al", "P", "Al", "Al", "Al", "Al", "P", "Al", "P", "P", "P", "P", "P", "Al", "Al", "Al", "Al", "Al", "Al", "P", "P", "P", "Al", "P", "Al", "P", "Al", "P", "Al", "P", "Al", "P", "Al", "P", "Al", "P", "Al", "P", "Al", "P", "Al", "P", "Al", "P", "Al", "P", "Al", "P", "Al", "P", "Al", "P", "Al", "P", "Al", "P", "Al", "P", "Al", "P", "Al", "P", "Al", "P", "P", "P", "Al", "Al", "P", "Al", "Al", "P", "Al", "P", "P", "Al", "P", "Al", "P", "Al", "Al", "P", "Al", "Pt", "Pt", "Pt", "Pt", "Pt", "Pt", "Sn", "Sn", "Sn", "Sn", "Sn", "Sn", "Pt", "Pt", "Pt", "Pt", "Pt", "Pt", "Sn", "Sn", "Sn", "Sn", "Sn", "Sn", "Pt", "Pt", "Pt", "Pt", "Pt", "Pt"], "cartesian_positions_angstrom": [[1.326, 3.658, -17.077], [-5.063, 5.446, -17.016], [0.079, 7.281, -16.761], [-0.641, 0.842, -16.087], [-3.14, 8.258, -15.954], [-1.84, 4.628, -15.756], [0.094, 3.067, -14.727], [2.549, 4.16, -14.687], [-6.324, 4.951, -14.649], [-3.854, 6.075, -14.579], [-1.29, 7.13, -14.253], [-2.309, 1.847, -14.057], [-4.004, 3.778, -13.76], [-5.826, 7.236, -13.713], [0.273, 5.292, -13.513], [3.487, 5.97, -13.147], [-1.9, 8.063, -11.894], [-1.958, 2.709, -11.703], [-3.811, 9.626, -11.61], [-5.776, 8.26, -11.542], [-0.014, 4.098, -11.502], [-3.884, 4.051, -11.461], [-1.955, 6.87, -9.779], [1.963, 6.826, -9.711], [-5.793, 6.849, -9.646], [-3.863, 5.508, -9.634], [-0.009, 5.515, -9.634], [-3.845, 10.932, -9.629], [-1.929, 8.211, -7.795], [-1.922, 2.734, -7.768], [-5.806, 8.228, -7.72], [-3.859, 4.1, -7.739], [-0.003, 4.12, -7.72], [-3.86, 9.572, -7.709], [-3.863, 5.471, -5.804], [-1.933, 6.851, -5.832], [-7.736, 5.481, -5.791], [-5.799, 6.84, -5.799], [-0.002, 5.483, -5.792], [-1.932, 1.374, -5.816], [-1.935, 8.208, -3.869], [-3.869, 4.104, -3.869], [1.935, 2.736, -3.869], [-3.869, 9.576, -3.869], [-1.935, 2.736, -3.869], [0.0, 4.104, -3.869], [-3.869, 5.472, -1.935], [-1.935, 6.84, -1.935], [-7.738, 5.472, -1.935], [-5.804, 6.84, -1.935], [0.0, 5.472, -1.935], [-1.935, 1.368, -1.935], [-1.935, 8.208, 0.0], [-3.869, 4.104, 0.0], [-5.804, 8.208, 0.0], [-3.869, 9.576, 0.0], [-1.935, 2.736, 0.0], [0.0, 4.104, 0.0], [-3.869, 5.472, 1.935], [-1.935, 6.84, 1.935], [-7.738, 5.472, 1.935], [-5.804, 6.84, 1.935], [0.0, 5.472, 1.935], [-1.935, 1.368, 1.935], [-1.935, 8.208, 3.869], [-3.869, 4.104, 3.869], [-5.804, 8.208, 3.869], [-3.869, 9.576, 3.869], [-1.935, 2.736, 3.869], [0.0, 4.104, 3.869], [-3.872, 5.467, 5.804], [-1.956, 6.865, 5.856], [-7.725, 5.452, 5.857], [-5.794, 6.838, 5.8], [-0.02, 5.502, 5.744], [-1.931, 1.341, 5.776], [-0.008, 4.045, 7.578], [-3.892, 4.074, 7.727], [-1.955, 2.746, 7.663], [-5.769, 8.223, 7.718], [-3.866, 9.626, 7.897], [-1.98, 8.207, 7.85], [-0.052, 5.503, 9.363], [1.916, 6.815, 9.537], [-3.835, 5.403, 9.672], [-5.732, 6.838, 9.635], [-1.958, 6.837, 9.821], [-3.842, 11.028, 9.907], [0.346, 4.34, 11.304], [-5.702, 8.205, 11.539], [-3.857, 3.994, 11.61], [0.957, 7.268, 11.616], [-2.091, 7.143, 12.322], [-3.635, 10.592, 12.381], [-0.87, 3.304, 12.938], [-0.172, 5.742, 13.281], [-1.608, 9.488, 13.345], [-4.098, 8.403, 13.372], [-2.772, 4.87, 13.516], [2.399, 6.507, 13.546], [-6.621, 7.164, 13.589], [0.34, 7.953, 14.846], [1.632, 4.181, 14.859], [-4.593, 6.187, 14.96], [-2.774, 8.902, 15.86], [-1.498, 5.262, 15.877], [-0.262, 1.554, 16.002], [2.998, 4.728, 17.258], [-2.181, 2.961, 17.26], [-3.44, 6.636, 17.337], [0.396, 3.877, 17.281], [-0.866, 7.506, 17.262], [-6.02, 5.686, 17.274], [-5.443, 7.965, 18.643], [1.104, 6.145, 18.662], [-4.087, 4.324, 18.638], [-3.433, 10.758, 19.652], [-0.917, 3.374, 19.663], [-2.139, 7.054, 19.682], [2.392, 6.544, 21.135], [-2.794, 4.785, 21.043], [-4.144, 8.488, 20.952], [-0.189, 5.639, 21.018], [-1.513, 9.328, 20.993], [1.02, 2.123, 21.084]]}, "structure_relaxed_in_r2scan": {"lattice_angstrom": [[3.869, 5.472, 0.0], [-7.738, 5.472, 0.0], [1.634, -2.96, 39.405]], "species": ["Sn", "Sn", "Sn", "Sn", "Sn", "Sn", "Pt", "Pt", "Pt", "Pt", "Pt", "Pt", "Al", "P", "Al", "Al", "Al", "Al", "P", "Al", "P", "P", "P", "P", "P", "Al", "Al", "Al", "Al", "Al", "Al", "P", "P", "P", "Al", "P", "Al", "P", "Al", "P", "Al", "P", "Al", "P", "Al", "P", "Al", "P", "Al", "P", "Al", "P", "Al", "P", "Al", "P", "Al", "P", "Al", "P", "Al", "P", "Al", "P", "Al", "P", "Al", "P", "Al", "P", "Al", "P", "Al", "P", "Al", "P", "P", "P", "Al", "Al", "P", "Al", "Al", "P", "Al", "P", "P", "Al", "P", "Al", "P", "Al", "Al", "P", "Al", "Pt", "Pt", "Pt", "Pt", "Pt", "Pt", "Sn", "Sn", "Sn", "Sn", "Sn", "Sn", "Pt", "Pt", "Pt", "Pt", "Pt", "Pt", "Sn", "Sn", "Sn", "Sn", "Sn", "Sn", "Pt", "Pt", "Pt", "Pt", "Pt", "Pt"], "cartesian_positions_angstrom": [[1.322, 3.648, -17.112], [-5.016, 5.449, -17.04], [0.108, 7.279, -16.74], [-0.679, 0.862, -16.137], [-3.058, 8.296, -15.974], [-1.847, 4.586, -15.743], [0.137, 3.035, -14.752], [2.616, 4.104, -14.758], [-6.346, 5.103, -14.709], [-3.832, 6.128, -14.564], [-1.292, 7.119, -14.226], [-2.31, 1.864, -14.077], [-4.037, 3.804, -13.778], [-5.775, 7.263, -13.698], [0.304, 5.273, -13.543], [3.422, 5.863, -13.158], [-1.933, 8.053, -11.891], [-1.965, 2.698, -11.719], [-3.828, 9.615, -11.534], [-5.783, 8.278, -11.52], [-0.023, 4.099, -11.521], [-3.904, 4.019, -11.472], [-1.962, 6.858, -9.777], [1.956, 6.831, -9.713], [-5.802, 6.846, -9.645], [-3.873, 5.497, -9.65], [-0.011, 5.512, -9.644], [-3.856, 10.933, -9.591], [-1.936, 8.202, -7.798], [-1.929, 2.737, -7.775], [-5.809, 8.225, -7.721], [-3.868, 4.098, -7.744], [-0.005, 4.121, -7.726], [-3.863, 9.567, -7.684], [-3.865, 5.468, -5.81], [-1.935, 6.849, -5.829], [-7.74, 5.484, -5.784], [-5.801, 6.84, -5.797], [-0.003, 5.481, -5.797], [-1.936, 1.379, -5.817], [-1.935, 8.208, -3.869], [-3.869, 4.104, -3.869], [1.935, 2.736, -3.869], [-3.869, 9.576, -3.869], [-1.935, 2.736, -3.869], [0.0, 4.104, -3.869], [-3.869, 5.472, -1.935], [-1.935, 6.84, -1.935], [-7.738, 5.472, -1.935], [-5.804, 6.84, -1.935], [0.0, 5.472, -1.935], [-1.935, 1.368, -1.935], [-1.935, 8.208, 0.0], [-3.869, 4.104, 0.0], [-5.804, 8.208, 0.0], [-3.869, 9.576, 0.0], [-1.935, 2.736, 0.0], [0.0, 4.104, 0.0], [-3.869, 5.472, 1.935], [-1.935, 6.84, 1.935], [-7.738, 5.472, 1.935], [-5.804, 6.84, 1.935], [0.0, 5.472, 1.935], [-1.935, 1.368, 1.935], [-1.935, 8.208, 3.869], [-3.869, 4.104, 3.869], [-5.804, 8.208, 3.869], [-3.869, 9.576, 3.869], [-1.935, 2.736, 3.869], [0.0, 4.104, 3.869], [-3.875, 5.468, 5.805], [-1.958, 6.869, 5.854], [-7.732, 5.458, 5.854], [-5.798, 6.843, 5.805], [-0.024, 5.5, 5.75], [-1.938, 1.347, 5.779], [-0.019, 4.044, 7.586], [-3.902, 4.085, 7.733], [-1.97, 2.743, 7.679], [-5.773, 8.226, 7.726], [-3.868, 9.63, 7.887], [-1.983, 8.209, 7.846], [-0.076, 5.506, 9.37], [1.896, 6.812, 9.55], [-3.846, 5.42, 9.675], [-5.746, 6.851, 9.644], [-1.975, 6.855, 9.815], [-3.852, 11.031, 9.882], [0.328, 4.331, 11.299], [-5.706, 8.226, 11.547], [-3.854, 4.009, 11.604], [0.964, 7.305, 11.636], [-2.056, 7.179, 12.312], [-3.638, 10.564, 12.327], [-0.828, 3.294, 12.969], [-0.179, 5.768, 13.283], [-1.624, 9.567, 13.314], [-4.09, 8.426, 13.362], [-2.763, 4.849, 13.524], [2.425, 6.482, 13.525], [-6.595, 7.109, 13.572], [0.331, 7.972, 14.82], [1.603, 4.17, 14.852], [-4.545, 6.211, 14.964], [-2.773, 8.899, 15.835], [-1.444, 5.247, 15.864], [-0.256, 1.54, 15.992], [2.999, 4.724, 17.261], [-2.179, 2.936, 17.26], [-3.421, 6.614, 17.348], [0.409, 3.847, 17.305], [-0.857, 7.511, 17.246], [-6.006, 5.682, 17.27], [-5.448, 7.95, 18.663], [1.101, 6.122, 18.674], [-4.078, 4.318, 18.661], [-3.43, 10.746, 19.65], [-0.91, 3.368, 19.672], [-2.116, 7.046, 19.674], [2.41, 6.527, 21.171], [-2.782, 4.792, 21.08], [-4.137, 8.464, 20.932], [-0.178, 5.633, 21.021], [-1.498, 9.31, 20.999], [1.017, 2.121, 21.158]]}}], "notes_on_the_results": {"notes": ["the search could add or remove atoms at the chemical potentials given, as if from a reservoir, and the interface energy includes what that gained; had the two crystals been their only source, with pure elements left over, the same cells would give 1.29 J/m², or less if those elements reacted in turn"]}, "run_times": ["structure search with the learned potential PET-MAD, 2 runs (80 to 125 atoms): 449 to 699 s each on 16 vCPUs (AMD EPYC).", "r²SCAN relaxation in our DFT code, 2 runs (80 to 125 atoms): 92 to 98 s each on 16 vCPUs (Intel Xeon).", "r²SCAN single point in our DFT code (80 atoms): 160 s on 16 vCPUs (AMD EPYC).", "r²SCAN single point in our DFT code (125 atoms): 135 s on 16 vCPUs (AMD EPYC)."]}